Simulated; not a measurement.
{"material": "amorphous SiO₂/largely crystalline HfO₂ with an oxide layer of 50% Lu and 50% Yb", "family": "dipole layers between amorphous silica and largely crystalline hafnia", "design": {"dopant": "Lu", "codopant": "Yb", "share": 50}, "added_cations_1e14_per_cm2": {"Lu": 3.63, "Yb": 3.63}, "method": "Learned potentials made this structure. NEP89 quenched the two films, and PET-MAD relaxed them, and then, with every mass set to 25 u, melted the middle of the stack at 5000 K, held it at 3200 K for 4.5 ps, cooled it to 1400 K in 9 ps and then to 100 K, and relaxed it. r²SCAN in VASP at 420 eV (PAW, Γ point, dipole correction) then relaxed it for up to 12 steps, towards 0.12 eV/Å. Atoms tagged 0 stayed where the potentials put them, and those tagged 2 moved as one body. A threshold shift is the vacuum step of a blank, which is the same stack with a layer of HfO₂, less this stack's. The learned potential is poor for open 4f shells, so it melted Lu in place of Yb, and only the DFT relaxation tells the two apart. There Yb is trivalent, with its 4f electrons held in the core, so their levels are left out of the gap. Our DFT code has no PAW file of Eu, Gd or Yb with 4f in the core, so VASP calculated these cells. The undoped ones are our DFT code's.", "check_against_measurements": "This method missed its check: for six elements, differences between mean shifts were 0.32 V off, where 0.25 was allowed and predicting no change gives 0.44. That supports a large change's direction, and not its size. The other quantities are unchecked. No measured shift was compared for Lu. No measured shift was compared for Yb.", "limits": "There is no silicon channel, gate metal or fixed charge, and the layer was put at the interface by hand. The potentials have no explicit long-range electrostatics. PET-MAD's energies favour large dipoles more than r²SCAN's do, so it probably exaggerates differences between layers. The slab's free faces can set its gap. The melt's height is fixed by an assumed volume for each oxide, which the added thickness mostly repeats.", "note": "This is one small glass. Its step scatters from glass to glass by 0.6 to 1.2 V, depending on the layer, so only the mean of many is a prediction. A state's shares are of its weight inside VASP's PAW spheres, and another division would give other shares.", "zero_of_the_shifts": "The blank only adds HfO₂ to HfO₂, which should shift nothing, yet its vacuum step lies 0.26 ± 0.05 V from that of the stack with no layer, for an unknown cause. So the zero of these shifts is unsure by about that much, and those from the blank were mostly more negative than the measured ones.", "threshold_shift_of_all_cells_V": {"mean": -0.288, "standard_error": 0.083, "cells": 128, "mean_from_the_stack_with_no_layer": -0.023}, "r2SCAN": {"vacuum_step_hafnia_less_silica_eV": -1.588, "slab_gap_eV": 3.636, "highest_filled_state_shares": {"Si": 0.01, "O": 0.92, "Hf": 0.0, "Lu": 0.02, "Yb": 0.04}, "lowest_empty_state_shares": {"Si": 0.0, "O": 0.14, "Hf": 0.86, "Lu": 0.0, "Yb": 0.0}, "threshold_shift_V": -0.245, "largest_force_left_eV_per_angstrom": 0.284, "dopants": {"Lu": {"effective_coordination_number": 5.11, "oxygen_bond_angstrom": 2.213, "share_of_its_oxygens_on_Si": 0.62, "share_of_its_oxygens_on_Hf": 0.31}, "Yb": {"effective_coordination_number": 5.36, "oxygen_bond_angstrom": 2.188, "share_of_its_oxygens_on_Si": 0.6, "share_of_its_oxygens_on_Hf": 0.5}}, "Si_O_Si_bridges": 39, "oxygens_on_one_Si": 18, "O_O_bonds": 0}, "structure_from_the_learned_potentials": {"cell_angstrom": [10.5, 10.5, 29.0], "elements": "Si O O O O Si O Si O O O O O O O O Si O O O O Si Si O Si Si Si Si O O O O O O O O O Si O O O Si Si O O O Si O Si Si Si Si O O Si O O O O O O O Si Si O O Si Si O Si O O Hf O O O Hf O O Hf O Hf Hf Hf O O O Hf Hf Hf O O O O O O O O O O O Hf O Hf Hf O O O Hf Hf O Hf O Hf O O O O O Hf Hf O O O O O Hf O O O O Hf Hf O Hf O O O O O O O Hf Hf Lu Yb O Lu O Yb O O Lu O O O Yb Lu O O O Yb O O", "tags": "11111001100110100000000001110111011111111100100110011011011010110000000121211111112121121212121212212222112111111121222221222111221221112222122211111111111111111111", "positions_angstrom": [[3.506, 0.002, 11.802], [8.798, 4.498, 18.244], [1.158, 6.159, 12.62], [3.513, 6.566, 11.883], [3.877, 10.42, 10.231], [8.188, 0.898, 6.787], [1.486, 5.811, 5.138], [7.682, 1.067, 16.297], [2.649, 2.75, 14.049], [5.612, 6.841, 7.135], [10.018, 4.666, 8.397], [8.208, 3.474, 10.02], [10.111, 2.884, 14.169], [2.063, 1.444, 7.758], [8.868, 8.98, 10.202], [3.98, 1.221, 5.809], [5.26, 0.381, 6.38], [0.76, 6.857, 7.453], [5.217, 0.581, 7.981], [10.128, 4.132, 5.891], [8.543, 2.496, 7.114], [6.962, 6.324, 7.933], [1.515, 7.2, 6.047], [6.756, 0.891, 5.975], [4.861, 9.972, 9.089], [2.193, 5.649, 11.431], [9.607, 2.638, 10.418], [7.264, 5.693, 14.97], [9.312, 0.175, 5.813], [4.924, 3.001, 12.668], [8.71, 6.159, 10.816], [6.547, 4.869, 11.681], [3.102, 7.544, 6.261], [2.353, 9.446, 12.364], [6.776, 1.204, 15.025], [7.709, 2.982, 12.952], [6.281, 9.495, 9.673], [3.266, 2.881, 12.565], [1.137, 10.425, 10.09], [10.374, 1.923, 9.195], [6.629, 5.498, 9.276], [9.342, 2.778, 12.824], [1.259, 4.335, 5.852], [4.125, 8.691, 8.396], [1.582, 5.69, 9.834], [7.865, 5.227, 7.068], [2.407, 1.551, 6.128], [0.322, 5.891, 15.901], [2.083, 1.544, 15.028], [0.943, 5.465, 8.274], [9.067, 4.085, 7.146], [7.727, 9.172, 9.061], [10.07, 3.694, 11.619], [0.387, 9.993, 7.677], [8.503, 7.764, 11.286], [5.861, 9.323, 16.458], [1.448, 0.438, 5.432], [9.45, 1.449, 11.713], [6.066, 4.83, 14.146], [7.754, 7.709, 8.366], [2.672, 4.105, 11.702], [8.077, 10.421, 8.132], [7.634, 4.977, 10.436], [6.312, 3.777, 12.904], [0.643, 8.482, 5.495], [5.111, 9.277, 6.056], [0.287, 9.986, 6.054], [4.492, 8.036, 6.939], [2.027, 2.975, 5.394], [0.948, 0.635, 8.678], [1.867, 4.512, 7.355], [1.569, 2.428, 16.331], [8.409, 9.64, 22.323], [0.711, 2.645, 19.709], [4.528, 9.633, 23.81], [3.394, 2.654, 20.198], [10.156, 0.814, 19.762], [5.981, 6.053, 20.077], [0.771, 8.307, 17.655], [1.599, 6.362, 17.295], [2.889, 6.695, 15.809], [4.63, 7.731, 19.785], [0.574, 0.878, 23.42], [2.153, 9.626, 18.615], [7.294, 0.891, 22.04], [8.733, 6.175, 20.19], [8.533, 10.171, 16.47], [5.825, 0.886, 23.434], [7.319, 6.072, 18.551], [3.166, 6.124, 22.329], [3.421, 9.57, 20.246], [1.719, 9.626, 23.848], [5.965, 7.608, 18.252], [4.528, 6.127, 23.811], [3.47, 6.104, 20.224], [1.72, 6.123, 23.848], [0.587, 8.276, 14.611], [6.973, 6.139, 23.862], [1.723, 2.624, 23.847], [6.631, 6.143, 16.376], [4.578, 4.383, 21.846], [0.576, 7.876, 23.425], [4.574, 0.881, 21.848], [0.575, 4.376, 23.424], [2.225, 2.746, 18.284], [3.297, 0.853, 18.32], [4.531, 2.635, 23.803], [0.616, 0.458, 17.979], [7.464, 2.828, 18.551], [9.94, 7.95, 19.625], [3.285, 0.528, 15.415], [4.721, 0.878, 19.786], [6.948, 7.893, 11.569], [10.244, 4.564, 19.651], [9.821, 0.89, 21.836], [3.353, 7.98, 18.133], [9.825, 7.884, 21.841], [4.578, 7.875, 21.851], [9.778, 9.639, 23.794], [5.825, 4.386, 23.436], [8.411, 6.139, 22.329], [5.864, 9.717, 19.607], [7.296, 7.887, 22.044], [6.974, 2.637, 23.856], [6.971, 9.637, 23.853], [6.807, 1.005, 17.763], [4.7, 4.378, 19.715], [5.907, 2.489, 19.854], [2.047, 0.876, 22.032], [9.78, 6.134, 23.802], [8.697, 2.45, 20.083], [8.409, 2.64, 22.325], [3.164, 9.627, 22.331], [8.699, 9.821, 19.869], [7.099, 9.344, 18.034], [0.767, 9.55, 20.097], [9.823, 4.388, 21.84], [2.052, 7.874, 22.039], [7.296, 4.392, 22.045], [2.048, 4.375, 22.034], [3.485, 4.263, 18.124], [9.782, 2.636, 23.796], [5.827, 7.883, 23.438], [3.164, 2.627, 22.326], [2.502, 7.643, 13.743], [4.826, 7.448, 16.351], [9.628, 8.186, 12.373], [9.942, 6.604, 13.96], [2.827, 1.5, 11.858], [5.137, 10.383, 14.707], [0.682, 6.36, 19.403], [4.643, 8.039, 14.25], [0.083, 9.765, 16.013], [7.558, 6.931, 13.977], [0.916, 4.384, 17.916], [8.647, 4.923, 15.016], [10.14, 3.804, 16.103], [0.318, 10.032, 11.951], [0.858, 0.577, 14.504], [6.226, 4.348, 18.248], [4.821, 10.388, 12.669], [5.616, 6.912, 12.693], [8.514, 7.801, 18.164], [8.588, 2.345, 16.773]]}, "structure_after_r2SCAN": {"cell_angstrom": [10.5, 10.5, 29.0], "elements": "Si O O O O Si O Si O O O O O O O O Si O O O O Si Si O Si Si Si Si O O O O O O O O O Si O O O Si Si O O O Si O Si Si Si Si O O Si O O O O O O O Si Si O O Si Si O Si O O Hf O O O Hf O O Hf O Hf Hf Hf O O O Hf Hf Hf O O O O O O O O O O O Hf O Hf Hf O O O Hf Hf O Hf O Hf O O O O O Hf Hf O O O O O Hf O O O O Hf Hf O Hf O O O O O O O Hf Hf Lu Yb O Lu O Yb O O Lu O O O Yb Lu O O O Yb O O", "tags": "11111001100110100000000001110111011111111100100110011011011010110000000121211111112121121212121212212222112111111121222221222111221221112222122211111111111111111111", "positions_angstrom": [[3.449, -0.298, 11.721], [8.792, 3.996, 17.972], [1.129, 5.898, 12.514], [3.518, 6.196, 11.832], [3.831, 10.455, 10.17], [8.188, 0.898, 6.787], [1.486, 5.811, 5.138], [7.677, 0.571, 16.086], [2.449, 2.612, 13.951], [5.612, 6.841, 7.135], [10.018, 4.666, 8.397], [8.202, 3.394, 9.91], [9.797, 2.164, 14.129], [2.063, 1.444, 7.758], [8.883, 8.897, 10.208], [3.98, 1.221, 5.809], [5.26, 0.381, 6.38], [0.76, 6.857, 7.453], [5.217, 0.581, 7.981], [10.128, 4.132, 5.891], [8.543, 2.496, 7.114], [6.962, 6.324, 7.933], [1.515, 7.2, 6.047], [6.756, 0.891, 5.975], [4.861, 9.972, 9.089], [2.164, 5.379, 11.341], [9.52, 2.484, 10.391], [7.261, 5.3, 14.742], [9.312, 0.175, 5.813], [4.743, 2.784, 12.484], [8.701, 6.023, 10.83], [6.494, 4.652, 11.581], [3.102, 7.544, 6.261], [2.332, 9.064, 12.167], [6.803, 0.715, 14.794], [7.465, 2.603, 12.785], [6.287, 9.509, 9.679], [3.098, 2.628, 12.463], [1.134, 10.403, 10.078], [10.391, 1.917, 9.162], [6.622, 5.481, 9.263], [9.088, 2.379, 12.762], [1.259, 4.335, 5.852], [4.125, 8.691, 8.396], [1.595, 5.621, 9.795], [7.865, 5.227, 7.068], [2.407, 1.551, 6.128], [0.25, 5.437, 15.665], [2.018, 1.218, 14.76], [0.943, 5.465, 8.274], [9.067, 4.085, 7.146], [7.738, 9.169, 9.074], [9.884, 3.438, 11.721], [0.387, 9.993, 7.677], [8.489, 7.651, 11.254], [5.839, 8.852, 16.258], [1.448, 0.438, 5.432], [9.27, 1.197, 11.52], [5.963, 4.523, 14.006], [7.754, 7.709, 8.366], [2.482, 3.777, 11.51], [8.077, 10.421, 8.132], [7.619, 4.864, 10.382], [6.151, 3.506, 12.73], [0.643, 8.482, 5.495], [5.111, 9.277, 6.056], [0.287, 9.986, 6.054], [4.492, 8.036, 6.939], [2.027, 2.975, 5.394], [0.948, 0.635, 8.678], [1.867, 4.512, 7.355], [1.405, 1.918, 16.121], [8.385, 9.117, 22.028], [0.658, 2.146, 19.415], [4.504, 9.11, 23.514], [3.348, 2.129, 19.923], [10.117, 0.314, 19.492], [5.941, 5.542, 19.82], [0.73, 7.843, 17.414], [1.541, 5.919, 17.011], [2.872, 6.23, 15.571], [4.598, 7.211, 19.516], [0.55, 0.356, 23.125], [2.121, 9.113, 18.381], [7.27, 0.368, 21.745], [8.717, 5.656, 19.92], [8.542, 9.684, 16.264], [5.802, 0.363, 23.139], [7.3, 5.577, 18.312], [3.142, 5.601, 22.034], [3.392, 9.058, 19.977], [1.695, 9.103, 23.553], [5.958, 7.117, 18.032], [4.504, 5.605, 23.516], [3.439, 5.579, 19.933], [1.697, 5.6, 23.553], [0.627, 7.877, 14.524], [6.95, 5.617, 23.567], [1.7, 2.102, 23.552], [6.7, 5.694, 16.192], [4.554, 3.86, 21.551], [0.553, 7.354, 23.13], [4.551, 0.358, 21.553], [0.552, 3.853, 23.128], [2.185, 2.233, 18.024], [3.25, 0.329, 18.054], [4.508, 2.112, 23.508], [0.602, -0.049, 17.74], [7.425, 2.33, 18.321], [9.921, 7.458, 19.349], [3.299, 0.299, 15.096], [4.688, 0.368, 19.5], [6.92, 7.768, 11.464], [10.232, 4.079, 19.372], [9.797, 0.368, 21.541], [3.332, 7.489, 17.877], [9.802, 7.362, 21.546], [4.555, 7.353, 21.556], [9.755, 9.117, 23.499], [5.801, 3.863, 23.141], [8.388, 5.616, 22.034], [5.824, 9.218, 19.356], [7.273, 7.365, 21.748], [6.95, 2.114, 23.561], [6.947, 9.114, 23.558], [6.78, 0.502, 17.536], [4.678, 3.856, 19.429], [5.857, 1.982, 19.581], [2.024, 0.353, 21.737], [9.756, 5.611, 23.507], [8.658, 1.943, 19.829], [8.386, 2.117, 22.03], [3.14, 9.104, 22.036], [8.667, 9.326, 19.582], [7.08, 8.845, 17.819], [0.726, 9.058, 19.852], [9.799, 3.865, 21.545], [2.028, 7.352, 21.744], [7.272, 3.87, 21.75], [2.024, 3.853, 21.739], [3.512, 3.662, 17.828], [9.758, 2.113, 23.501], [5.803, 7.36, 23.143], [3.14, 2.105, 22.03], [2.486, 7.314, 13.603], [4.819, 6.961, 16.144], [9.6, 8.018, 12.372], [9.918, 6.304, 13.781], [2.682, 1.136, 12.002], [5.116, 9.956, 14.532], [0.645, 5.882, 19.125], [4.593, 7.712, 14.115], [0.096, 9.41, 15.797], [7.526, 6.593, 13.809], [0.935, 3.927, 17.669], [8.629, 4.491, 14.657], [10.039, 3.36, 15.895], [0.339, 9.855, 11.895], [0.888, 0.157, 14.167], [6.217, 3.858, 18.004], [4.806, 9.972, 12.501], [5.612, 6.698, 12.534], [8.488, 7.3, 17.925], [8.56, 1.848, 16.607]]}, "run_times": ["melt and quench of 2 cells with the learned potential PET-MAD, 64 runs (164 atoms): 2,031 to 5,452 s each on 4 vCPUs (AMD EPYC, Intel Xeon).", "r²SCAN relaxation in VASP, 128 runs (164 atoms): 2,058 to 8,592 s each on 16 vCPUs (AMD EPYC, Intel Xeon).", "HSE06 single point in VASP, 4 runs (164 atoms): 1,301 to 2,022 s each on 16 vCPUs (AMD EPYC, Intel Xeon)."]}